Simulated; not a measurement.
{"formula": "BaPdAs", "space_group": "P-6m2", "property": "surface energy and work function", "of": {"face": "(1 0 -1 1)", "terminations": ["Pd, with Ba at 0.49 Å beneath it as cut", "As, with Ba at 0.49 Å beneath it as cut"]}, "method": {"name": "r²SCAN+rVV10 on a slab", "program": "dft", "known_error": "In our r²SCAN tests, work functions were 0.2 eV too low on average and up to 0.7 (37 faces of 16 crystals), and five elements' mean surface energies within 21% of measurement; compounds' are untested."}, "notes": ["The surface stress is rough: in our test on one face of a metal, it went from 0.8 to 1.9 N/m with the mesh and the thickness.", "The cut breaks 11.4 Ba–As (3.45 Å), 11.4 Ba–Pd (3.45 Å) and 3.8 Pd–As (2.51 Å) bonds per nm², for the two new faces together.", "The slab's two sides differ, so its energy and stress are their means, and any pair of numbers is in the order of the terminations.", "The slab is bare and stoichiometric. A learned potential (PET-OMat) chose its cut and starting positions, from which r²SCAN+rVV10 relaxed it, with its middle held. A reconstruction may have been missed, and no other thickness was tried."], "structure": {"cell": {"a": 4.339, "c": 4.744}, "sites": [["Ba", "1a", 0, 0, 0], ["Pd", "1d", "1/3", "2/3", 0.5], ["As", "1f", "2/3", "1/3", 0.5]], "relaxed_in": "r²SCAN+rVV10", "starting_structure": "a calculated one from the Materials Project", "slab": {"atoms": 15, "thickness_A": 14.7, "surface_cell": {"a": 4.34, "b": 6.43, "gamma": 70.3}}}, "values": {"mean_surface_energy_J_per_m2": 0.85, "work_function_eV": [3.4, 3.56], "mean_tensile_surface_stress_averaged_over_directions_N_per_m": 0.5, "outer_atoms_move_out_from_slab_middle_A": [{"Pd": -0.18}, {"As": -0.2}]}, "ground_state": {"method": "r²SCAN+rVV10", "program": "dft", "energy_above_hull_meV_per_atom": 0, "magnetic_order": "none"}, "run_times": {"this_property": ["The learned potential PET-OMat, first guess at the structure, which DFT may not use (3 atoms): 8 s on 4 vCPUs (AMD EPYC).", "The learned potential PET-OMat, screening and relaxations of candidate slabs, 3 runs (at most 112 atoms): from 25 s (1 face) to 93 s (12 faces) on 16 vCPUs (AMD EPYC), summing to 2.5 min.", "r²SCAN+rVV10 relaxation in a fixed cell, 4 runs (cell with vacuum): from 22 s (12 atoms, 72 k-points, 4 steps) to 82 s (24 atoms, 36 k-points, 6 steps) on 16 vCPUs (AMD EPYC), summing to 3.1 min.", "r²SCAN+rVV10 single point, 5 runs: from 18 s (12 atoms, 156 k-points, cell with vacuum) to 90 s (15 atoms, 169 k-points, cell with vacuum) on 16 vCPUs (AMD EPYC), summing to 3.9 min.", "r²SCAN+rVV10 single point, 3 runs: from 62 s (3 atoms, 2,808 k-points) to 2.0 min (3 atoms, 3,718 k-points) on 4 vCPUs (AMD EPYC), summing to 4.6 min.", "Together these used 2.8 vCPU-hours.", "These runs were for 4 cuts of its faces together."]}}